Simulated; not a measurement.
{"formula": "CaYPd2Al4", "space_group": "Amm2", "property": "electric field gradients and quadrupole couplings", "method": {"name": "r²SCAN", "program": "our DFT code", "known_error": "In our tests on 74 crystals, 83 quadrupole couplings of various elements lay typically 10% from the measured ones, and within 25% four times in five, though small ones can be far off."}, "notes": ["The gradients are for atoms at rest. Vzz is the tensor's principal value of largest size. A coupling is the size of eQVzz/h, for the isotope's tabulated quadrupole moment Q (Stone, IAEA, INDC(NDS)-0833, 2021). A site's number counts its element's sites in the structure's order."], "caution": "Some of these results are doubtful; see the notes after them.", "structure": {"cell": {"a": 7.1, "b": 4.239, "c": 10.318}, "sites": [["Ca", "2a", 0, 0, 0], ["Y", "2b", 0.5, 0, 0.1264], ["Pd", "2a", 0, 0, 0.2769], ["Pd", "2b", 0.5, 0, 0.8484], ["Al", "4c", 0.1956, 0, 0.7177], ["Al", "4c", 0.3066, 0, 0.4095]], "relaxed_in": "r²SCAN", "starting_structure": "a calculated one from the Open Quantum Materials Database"}, "values": {"sites": {"Ca": {"Vzz_1e21_V_per_m2": -2.51, "asymmetry": 0.81, "isotope": "43Ca", "quadrupole_coupling_size_MHz": 2.47, "highest_NQR_line_MHz": 0.492}, "Y": {"Vzz_1e21_V_per_m2": 7.89, "asymmetry": 0.95}, "Pd1": {"Vzz_1e21_V_per_m2": 4.26, "asymmetry": 0.93, "isotope": "105Pd", "quadrupole_coupling_size_MHz": 68.0, "highest_NQR_line_MHz": 18.2}, "Pd2": {"Vzz_1e21_V_per_m2": -4.37, "asymmetry": 0.14, "isotope": "105Pd", "quadrupole_coupling_size_MHz": 69.8, "highest_NQR_line_MHz": 20.9}, "Al1": {"Vzz_1e21_V_per_m2": 2.32, "asymmetry": 0.35, "Vzz_axis": "along c", "isotope": "27Al", "quadrupole_coupling_size_MHz": 8.21, "highest_NQR_line_MHz": 2.41}, "Al2": {"Vzz_1e21_V_per_m2": 1.87, "asymmetry": 0.16, "Vzz_axis": "at 63° to its shortest bond (to Pd)", "isotope": "27Al", "quadrupole_coupling_size_MHz": 6.63, "highest_NQR_line_MHz": 1.98}}}, "ground_state": {"method": "r²SCAN", "program": "our DFT code", "energy_above_hull_meV_per_atom": 12, "magnetic_order": "none"}, "notes_on_the_results": {"notes": ["By Löwdin's projections, Al1's p orbital along the axis of Vzz holds 0.71 electrons, and the two across it 0.82 each on average; Al2's p orbital along the axis of Vzz holds 0.74 electrons, and the two across it 0.81 each on average. These counts move charge from anions to cations, so they compare only between sites with like neighbours, and to about 0.03 electron. In our tests an imbalance of under 0.2 electron followed the gradient poorly.", "The gradient at Pd1 and Pd2 is what is left of large parts that cancel. In our repeats of gradients over 0.3 × 10²¹ V/m² that passed our other checks, our DFT code's and VASP's sizes differed by over a quarter at 3 of 36 sites of Pd and 12 of 55 of Pt.", "At Ca, Y, Pd1 and Pd2, a coarser mesh of k-points may change the gradient by up to a quarter, or by 0.04 × 10²¹ V/m² where it is small.", "Where the asymmetry is near 1, Vzz's sign and axis say little."]}, "run_times": {"this_property": ["Our DFT code, r²SCAN single point with electric field gradients, 2 runs (8 atoms): 16 s (1,344 k-points) and 21 s (2,700 k-points) on 16 vCPUs (AMD EPYC).", "Our DFT code, r²SCAN single point (8 atoms, 576 k-points): 29 s on 4 vCPUs (AMD EPYC).", "Together these used 12 vCPU-minutes."]}}